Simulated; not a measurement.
{"property": "formation energy and charge levels of a defect in a 2D semiconductor or insulator", "host": "monolayer MoS₂ (2H) under 2% biaxial tension", "formula": "MoS2", "defect": "an adatom of Cu", "symbol": "Cu_ad", "series": ["Adatoms on monolayer MoS₂ under 2% biaxial tension, with what is put in changing", "Cu_ad in monolayer MoS₂, with the biaxial strain changing"], "method": "Plane-wave PAW DFT in our DFT code, on a free-standing monolayer that repeats only in its plane, with no symmetry and no vibrations. r²SCAN+rVV10 made 76 rough relaxations in a cell of 48 sites at one k-point, from different sites, remade bonds, random moves and net spins, and from the lowest neutral shapes among 120 relaxations in a learned potential. The search had no starts from the learned potential PET-MAD. In 3,051 other cases its starts gave a neutral form over 0.1 eV (4% of a typical gap) below the other first starts' in 1.0%, and such a form of another defect in 2.4%. That test covered only neutral states. r²SCAN+rVV10 relaxed the lowest few at each charge in the main cell of 108 sites at Γ, and HSE06, which has no dispersion here, relaxed the lowest few of those, and each charge's shape at the next. r²SCAN+rVV10 also tried HSE06's lowest. rev-vdW-DF2 relaxed only r²SCAN+rVV10's lowest, or failing that HSE06's. Each of these three functionals has its own lattice, which is strained and held. Forces were brought under 0.025 eV/Å. The charges from −2 to +2 were tried. The screened hybrid is a single point on HSE06's structure. It is r²SCAN with a share of exact exchange that follows the sheet's calculated screening, from 6% at short range to 100% at long range. Spin–orbit coupling is only in the values that name it, which are single points with any moment along the normal. Each listed charge's lowest state in the main cell was tested by our DFT code's search for lower electronic states. A charged cell is corrected to a lone defect by our own form of the dielectric-slab correction (after Komsa and others, Phys. Rev. X 4, 031044), with r²SCAN+rVV10's static polarisabilities and the far atoms' potentials.", "lab_check_and_known_error": "This kind missed its lab check for levels, sites and ionisation energies, and passed it for the type of doping. The levels were measured by tunnelling in Mo and W dichalcogenides on substrates, while these sheets are free, and are themselves uncertain by 0.1 to 0.35 eV. With spin–orbit shifts added, HSE06's one-electron levels missed 21 measured depths by 0.30 eV on average (14% of the gap, against a mark of 10%), mostly by being shallower, and ordered 87% of clearly different pairs rightly. Its charge transition levels missed 12 by 0.29 eV (15%), the screened hybrid's by 0.27 (14%), and both ordered only 55% rightly. HSE06 had the measured type of doping in 24 of 26 cases, and the site, shape or spin in 10 of 14, some of them measured on thicker crystals, and two hosts' ionisation energies missed by 3% on average. Before doubtful measurements were set aside those were 25 of 29, 10 of 15 and, for three hosts, 6%. No formation energy was checked against a measurement. In r²SCAN+rVV10, and mostly in Mo and W dichalcogenides, a cell about twice as large moved formation energies and levels by 0.02 eV on average (under 1% of the mean energy or gap), though a shallow carrier's can move by 0.2. In that functional VASP repeated 49 formation energies to 0.02 eV on average (0.7% of their mean size), and 99 levels to under 0.01 eV (0.3% of the gap). In 59 cases from across this kind, a search with three times the starts found an HSE06 state that was over 0.1 eV lower (4% of a typical gap) at 10 of 195 charges, by up to 0.85 eV, though at none in a Mo or W dichalcogenide.", "definitions": "A defect counts as named while its guests stay near their sites and no other atom leaves its own by most of a bond. Other defects of the same atoms, such as swaps, weren't searched in full. Charge transition levels are thermodynamic, between the lowest shapes and spins found at each charge, and include the weakly screened energy of charging a sheet in vacuum. Of the band gaps, only the screened hybrid's and G₀W₀'s have that energy too, so a level just beyond another method's edge (a negative depth) can be inside a free sheet's gap. The screened hybrid's depths can be a few tenths of an eV too large, as its gap is mostly wider than G₀W₀'s and lacks spin–orbit coupling. A substrate or a dielectric would narrow the gap, and make donors and acceptors shallower. A carrier spreads over the cell if its mean weight on the outer half of the atoms is over 60% of that on all. A charge that is only such a carrier isn't counted, and a method that doesn't hold a charge has no value for its levels. A defect that is positive at mid-gap acts as a donor, and one that is negative as an acceptor, while a neutral one may still be a deep trap. There two charges are given where a level lies within 0.1 eV, and a neutral defect's spread carrier counts as given up. The screening length is 2π times the in-plane polarisability. One-electron levels are Kohn–Sham eigenvalues above that method's valence band, aligned by the far atoms with no charge correction. They're among the ten bands on either side of the last filled one, less those that spread over the cell. Without spin or spin–orbit coupling each holds two electrons. HSE06's solid reservoirs have r²SCAN+rVV10's cells, which are scaled to its own minimum unless they hold layers, chains or molecules. In a limit that is rich in one of the host's elements, the monolayer sets the other's, and no further compound is considered. A method in which the monolayer is unstable against its elements has no such limits. Heights count from the bent sheet, and nearest atoms are in Å from the defect's middle, with z along the normal. Moments are Hirshfeld's. A small v is a vacancy.", "notes": ["At the charge +2, r²SCAN+rVV10 didn't hold a further hole at the defect.", "At the charge -1, r²SCAN+rVV10 didn't hold a further electron at the defect.", "At the charge -2, r²SCAN+rVV10 didn't hold a further electron at the defect."], "host_values": {"lattice_constants_Å": {"HSE06": [3.213], "r²SCAN+rVV10": [3.236], "rev-vdW-DF2": [3.233]}, "bonds_in_HSE06_Å": {"Mo–S": [2.4]}, "band_gap_eV": {"HSE06": 1.75, "screened hybrid": 2.24, "r²SCAN+rVV10": 1.29, "rev-vdW-DF2": 1.31, "r²SCAN+rVV10 with spin–orbit coupling": 1.29}, "valence_band_from_the_vacuum_eV": {"HSE06": -6.28, "screened hybrid": -6.51, "r²SCAN+rVV10": -6.02, "rev-vdW-DF2": -6.06, "r²SCAN+rVV10 with spin–orbit coupling": -6.01}, "static_screening_length_in_r²SCAN+rVV10_Å": 43.9, "formation_energy_eV_per_formula_unit": {"HSE06": -2.88, "r²SCAN+rVV10": -2.74, "rev-vdW-DF2": -2.64}}, "formation_energy_when_neutral_eV": {"caution": "Some of these results are doubtful; see the notes after them.", "from fcc Cu": {"HSE06": 1.85, "r²SCAN+rVV10": 2.1, "rev-vdW-DF2": 2.07}, "notes_on_the_results": {"caution": ["The defect overlaps its images, so this value depends on the cell's size. In r²SCAN+rVV10 it moves by +0.14 eV from Γ to the zone's boundary."]}}, "energy_released_as_the_free_neutral_atom_joins_the_sheet_eV": {"HSE06": 1.23, "r²SCAN+rVV10": 2.04, "rev-vdW-DF2": 1.53}, "charge_with_the_Fermi_level_at_mid_gap": {"HSE06": "+1", "screened hybrid": "+1", "r²SCAN+rVV10": "+1", "rev-vdW-DF2": "+1"}, "charges_stable_within_the_gap": {"HSE06": [1, 0], "screened hybrid": [1, 0]}, "charge_transition_levels": [{"transition": "(+1/0)", "caution": "Some of these results are doubtful; see the notes after them.", "from_the_vacuum_eV": {"HSE06": -5.03, "screened hybrid": -5.03, "r²SCAN+rVV10": -5.14, "rev-vdW-DF2": -5.17, "r²SCAN+rVV10 with spin–orbit coupling": -5.14}, "above_the_valence_band_eV": {"HSE06": 1.25, "screened hybrid": 1.48, "r²SCAN+rVV10": 0.88, "rev-vdW-DF2": 0.89, "r²SCAN+rVV10 with spin–orbit coupling": 0.87}, "below_the_conduction_band_eV": {"HSE06": 0.5, "screened hybrid": 0.76, "r²SCAN+rVV10": 0.42, "rev-vdW-DF2": 0.42, "r²SCAN+rVV10 with spin–orbit coupling": 0.42}, "notes_on_the_results": {"caution": ["The defect overlaps its images, so this value depends on the cell's size. In r²SCAN+rVV10 it moves by +0.14 eV from Γ to the zone's boundary."]}}], "agreement_of_the_methods": "HSE06, r²SCAN+rVV10 and rev-vdW-DF2 agree on the sign of the formation energy from the elements, and span 0.25 eV, or 12% of the largest. HSE06, screened hybrid, r²SCAN+rVV10 and rev-vdW-DF2 agree on its charge at mid-gap. From the vacuum, the 4 functionals' (+1/0) levels span 0.14 eV, or 8% of HSE06's gap.", "states": [{"charge": 1, "method": "HSE06", "net_spin_μB": 0, "structure": "One Cu lies 1.23 Å beyond the sheet's outer plane of atoms, in line with a site of Mo along the normal, with 3 S at 2.27 Å and 1 Mo at 2.75 Å.", "Bader_charges_e": ["Cu +0.60"], "one_electron_levels_in_the_gap_eV": {"HSE06": [], "r²SCAN+rVV10 with spin–orbit coupling": []}, "charge_correction_eV": 0.82, "nearest_atoms": ["Cu 0.00 0.00 2.79", "S -1.66 -0.96 1.58", "S 0.00 1.92 1.58", "S 1.66 -0.96 1.58", "Mo 0.00 0.00 0.04"]}, {"charge": 0, "method": "HSE06", "net_spin_μB": 1, "structure": "One Cu lies 1.21 Å beyond the sheet's outer plane of atoms, in line with a site of Mo along the normal, with 3 S at 2.27 Å and 1 Mo at 2.74 Å.", "largest_moments_μB": ["Mo 0.36", "Mo 0.08", "Mo 0.08", "Mo 0.08", "Mo 0.06", "Mo 0.06", "Mo 0.06"], "Bader_charges_e": ["Cu +0.56"], "one_electron_levels_in_the_gap_eV": {"HSE06": ["1.42: up, filled, 78% on Mo, 19% on S"], "r²SCAN+rVV10 with spin–orbit coupling": ["1.16: filled"]}, "nearest_atoms": ["Cu 0.00 0.00 2.76", "S 1.66 -0.96 1.56", "S -1.66 -0.96 1.56", "S 0.00 1.92 1.56", "Mo 0.00 0.00 0.02"]}], "lowest_neutral_shapes_of_the_search": [{"method": "r²SCAN+rVV10, roughly, in the small cell", "above_the_lowest_eV": 0.0, "net_spin_μB": 1, "structure": "One Cu lies 1.13 Å beyond the sheet's outer plane of atoms, in line with a site of Mo along the normal, with 3 S at 2.22 Å and 1 Mo at 2.69 Å."}, {"method": "r²SCAN+rVV10, roughly, in the small cell", "above_the_lowest_eV": 0.26, "net_spin_μB": 1, "structure": "One Cu lies 1.25 Å beyond the sheet's outer plane of atoms, in a hollow, with 3 S at 2.25 Å and 3 Mo at 3.35 Å."}], "run_times": ["r²SCAN+rVV10 single point in our DFT code (48 atoms): 21 s on 4 vCPUs (Intel Xeon).", "r²SCAN+rVV10 rough relaxations of the search, up to eight in turn, in our DFT code, 17 runs (49 atoms): 110 to 2,881 s each on 4 vCPUs (AMD EPYC 9755).", "relaxations with a learned potential, and not DFT (49 atoms): 6 s on one shared H100.", "r²SCAN+rVV10 single point in our DFT code, 4 runs (108 to 109 atoms): 36 to 196 s each on 16 vCPUs (Intel Xeon, Intel Xeon 6975P-C).", "r²SCAN+rVV10 relaxation in our DFT code, 13 runs (109 atoms): 85 to 734 s each on 16 vCPUs (AMD EPYC 9755, Intel Xeon 6975P-C).", "HSE06 single point in our DFT code (108 atoms): 9 s on one H200.", "HSE06 relaxation in our DFT code, 2 runs (109 atoms): 12 to 17 s each on one H100.", "HSE06 search for a lower electronic state in our DFT code, 2 runs (109 atoms): 39 to 44 s each on one H100.", "r²SCAN+rVV10 search for a lower electronic state in our DFT code, 2 runs (109 atoms): 436 to 547 s each on 16 vCPUs (AMD EPYC 9755).", "screened hybrid single point in our DFT code (108 atoms): 485 s on 16 vCPUs (AMD EPYC).", "screened hybrid single point with a search for a lower electronic state in our DFT code, 2 runs (109 atoms): 30 to 93 s each on one H100.", "rev-vdW-DF2 single point in our DFT code (108 atoms): 69 s on 16 vCPUs (Intel Xeon).", "rev-vdW-DF2 relaxation with a search for a lower electronic state in our DFT code, 2 runs (109 atoms): 121 to 259 s each on 16 vCPUs (AMD EPYC 9755).", "r²SCAN+rVV10 spin–orbit single point in our DFT code (108 atoms): 188 s on 32 vCPUs (Intel Xeon).", "r²SCAN+rVV10 spin–orbit single point with a search for a lower electronic state in our DFT code, 2 runs (109 atoms): 21 to 38 s each on one H100."]}